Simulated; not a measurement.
{"formula": "SiAsS3", "space_group": "C2/m", "property": "electronic permittivity and Born charges", "method": {"name": "HSE06 perturbation theory, with the ions held, on the structure from r²SCAN+rVV10", "program": "dft", "known_error": "In our tests of HSE06 on 19 crystals without moments, the electronic permittivity was typically 2% from the measured one, and at worst 35% too low."}, "notes": ["Those differ slightly, which adds to the error of any difference between the runs, and can by itself fail a check.", "The indices and the reflectance, at normal incidence, hold well below the gap and above the vibrations, and the polarisability is by Clausius and Mossotti's relation. A single permittivity is a mean over directions, and the single index and the reflectance follow from the mean electronic permittivity. The principal indices are listed lowest first, and the birefringence is their spread.", "Tensors have x along a and y in the plane of a and b, and a Born tensor is that of the atom at its site's listed position, with a row for each direction of the field. An element's sites are numbered in the structure's order.", "The remaining notes are on the crystal's structure and ground state.", "The gap in r²SCAN+rVV10 is typically 20 to 30% too narrow, by our tests."], "caution": "Some of these results are doubtful; see the notes after them.", "structure": {"cell": {"a": 13.518, "b": 3.459, "c": 9.608, "beta": 96.92}, "sites": [["Si", "4i", 0.0934, 0, 0.3086], ["As", "4i", 0.4088, 0, 0.0438], ["S", "4i", 0.0616, 0, 0.7626], ["S", "4i", 0.1726, 0, 0.1316], ["S", "4i", 0.3669, 0, 0.5594]], "relaxed_in": "r²SCAN+rVV10", "starting_structure": "a calculated one from the Alexandria database"}, "values": {"electronic_permittivity": 6.96, "refractive_index": 2.64, "principal_refractive_indices": [2.22, 2.529, 3.093], "birefringence": 0.873, "reflectance_below_the_gap": 0.203, "electronic_polarisability_Å3_per_formula_unit": 17.7, "electronic_permittivity_tensor": [[5.17, 0, 0.55], [0, 9.56, 0], [0.55, 0, 6.15]], "born_charges_e": [{"site": "Si", "mean": 2.47, "tensor": [[1.37, 0, 0.16], [0, 2.97, 0], [0.37, 0, 3.05]]}, {"site": "As", "mean": 3.2, "tensor": [[0.84, 0, 1.08], [0, 6.27, 0], [0.78, 0, 2.48]]}, {"site": "S1", "mean": -1.94, "tensor": [[-0.98, 0, -0.74], [0, -3.0, 0], [-0.91, 0, -1.83]]}, {"site": "S2", "mean": -2.02, "tensor": [[-0.85, 0, -0.24], [0, -2.94, 0], [0.05, 0, -2.27]]}, {"site": "S3", "mean": -1.71, "tensor": [[-0.39, 0, -0.27], [0, -3.3, 0], [-0.29, 0, -1.44]]}]}, "ground_state": {"method": "r²SCAN+rVV10", "program": "dft", "energy_above_hull_meV_per_atom": 97, "magnetic_order": "none"}, "notes_on_the_results": {"notes": ["The field's k-mesh was a little too coarse. So HSE06's response is corrected by two thirds of the change that r²SCAN shows from that mesh to a converged one, since HSE06's electronic permittivity changed by about that share in our tests. Uncorrected, the mean electronic permittivity is 6.91.", "The structure's stability wasn't tested in HSE06. In r²SCAN+rVV10 a vibration at Γ is imaginary, at 42i cm⁻¹."]}, "run_times": {"this_property": ["HSE06 single point (10 atoms, 25 k-points): 8 s on 16 vCPUs (AMD EPYC).", "HSE06 DFPT permittivity and Born charges with their ground state (10 atoms, 25 k-points): 9.2 min on 16 vCPUs (AMD EPYC).", "HSE06 DFPT permittivity and Born charges with their ground state (10 atoms, 96 k-points): 22 min on 32 vCPUs (AMD EPYC).", "r²SCAN DFPT permittivity and Born charges with their ground state, 2 runs (10 atoms): 26 s (25 k-points) and 84 s (96 k-points) on 16 vCPUs (AMD EPYC).", "r²SCAN DFPT permittivity and Born charges with their ground state (10 atoms, 80 k-points, further k-points of its own for the field's response): 25 s on 16 vCPUs (AMD EPYC).", "Together these used 15 vCPU-hours."]}}